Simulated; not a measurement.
{"formula": "K2TlAsCl6", "space_group": "R3", "property": "effective masses", "method": {"name": "r²SCAN+rVV10 without spin–orbit coupling or phonons, as the bare bands' conductivity masses, averaged over each edge's carriers at 300 K", "program": "The DFT code and BoltzTraP2 26.3.1", "known_error": "Without spin–orbit coupling, masses in compounds of Tl, Pb, Bi, Po or At can be far off, and in our tests on two lead chalcogenides were about four times the measured ones or more."}, "notes": ["A carrier's mass is the harmonic mean over directions.", "The distance to the next band is the least at one k-point, among the states within 0.1 eV of the edge.", "Spin–orbit coupling on its heavy atoms can change the masses markedly.", "The remaining notes are on the crystal's structure and ground state.", "Without spin–orbit coupling, the gap in r²SCAN+rVV10 of a halide of Tl or Pb is typically about 10% too narrow.", "With spin–orbit coupling a gap in r²SCAN+rVV10 is usually too narrow, so it needn't be nearer the real one than the gap without."], "structure": {"cell": {"a": 7.562, "c": 18.417}, "sites": [["K", "3a", 0, 0, 0], ["K", "3a", 0, 0, 0.4885], ["Tl", "3a", 0, 0, 0.2153], ["As", "3a", 0, 0, 0.708], ["Cl", "9b", 0.0316, 0.4169, 0.4495], ["Cl", "9b", 0.0888, 0.702, 0.2941]], "relaxed_in": "r²SCAN+rVV10", "starting_structure": "a calculated one from the Alexandria database"}, "values": {"electron_mass_mₑ": 0.87, "electron_masses_by_direction_mₑ": {"in the ab plane": 0.91, "along c": 0.81}, "electron_density_of_states_mass_mₑ": 1.8, "effective_density_of_conduction_states_at_300_K_per_cm3": 6.3e+19, "conduction_bottom_at": "Γ", "distance_to_the_next_conduction_band_eV": 0.0, "hole_mass_mₑ": 0.38, "hole_masses_by_direction_mₑ": {"in the ab plane": 0.36, "along c": 0.43}, "hole_density_of_states_mass_mₑ": 0.36, "effective_density_of_valence_states_at_300_K_per_cm3": 5.5e+18, "valence_top_at": "Γ", "distance_to_the_next_valence_band_eV": 1.68}, "ground_state": {"method": "r²SCAN+rVV10", "program": "dft", "energy_above_hull_meV_per_atom": 48, "magnetic_order": "none"}, "notes_on_the_results": {"notes": ["Two bands meet at the conduction bottom, to within 5 meV."]}, "run_times": {"this_property": ["r²SCAN+rVV10 single point with band energies, 2 runs (10 atoms, 3×3×3 k-mesh): 6 s (bands at 1 k-point) and 18 s (bands at 40 k-points) on 4 vCPUs (Intel Xeon).", "r²SCAN+rVV10 single point with band energies, 5 runs (10 atoms, 3×3×3 k-mesh): from 20 s (bands at 274 k-points) to 29 s (bands at 270 k-points) on 16 vCPUs (Intel Xeon), summing to 2.0 min.", "BoltzTraP2, band interpolation and Boltzmann transport (10 atoms, 4 bands, 836 irreducible k-points): 23 s on 4 vCPUs (Intel Xeon).", "Together these used 35 vCPU-minutes."]}}